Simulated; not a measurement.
{"formula": "SrCaYRuO6", "space_group": "Pc", "property": "surface energy and band edges", "of": {"face": "(0 1 0)", "termination": "O, with O at 0.16 Å and Ca at 1.01 Å beneath it as cut"}, "method": {"name": "r²SCAN on a slab, with HSE06 for the band edges that are marked so", "program": "dft", "known_error": "Magnets with a gap are untested, and on ten faces of other crystals ionisation energies were on average 0.8 eV too low in r²SCAN and 0.4 eV off in HSE06, and up to 1.7 and 1.1 too low."}, "notes": ["The slab was started in the crystal's magnetic order, and no other was tried at the face.", "The band edges are the crystal's own, and leave out the face's states in the gap.", "The moments are sizes, for each element's outermost atoms, however deep those lie. Each is within a sphere whose radius is about 0.4 of its atom's shortest bond, so a change in that bond at the face changes the value by that alone.", "The cut breaks 13.2 Ca–O (2.43 to 2.62 Å), 4.4 Ru–O (1.96 Å) and 4.4 Y–O (2.22 Å) bonds per nm², for the two new faces together.", "The slab's atoms weren't shaken in DFT, so any distortion that orders the orbitals at the face may have been missed. In our tests with a U on six faces whose ions have a choice of orbitals, shaking lowered two surface energies, by 12 and 23%.", "The slab is bare and stoichiometric. A learned potential (PET-OMat) chose its cut and starting positions, from which r²SCAN relaxed it, with its middle held. A reconstruction may have been missed.", "The remaining notes are on the crystal's structure and ground state.", "r²SCAN can choose the wrong magnetic order, or give one to a crystal that really has none."], "caution": "The crystal's structure or ground state is in some doubt; see the notes after the results.", "structure": {"cell": {"a": 5.656, "b": 5.798, "c": 9.804, "beta": 124.66}, "sites": [["Sr", "2a", 0, 0.21, 0], ["Ca", "2a", 0.4732, 0.3051, 0.5002], ["Y", "2a", 0.7402, 0.2457, 0.2508], ["Ru", "2a", 0.2392, 0.251, 0.7491], ["O", "2a", 0.014, 0.4519, 0.7938], ["O", "2a", 0.1139, 0.031, 0.3035], ["O", "2a", 0.3864, 0.4794, 0.1994], ["O", "2a", 0.4707, 0.0652, 0.6989], ["O", "2a", 0.5531, 0.2866, 0.9822], ["O", "2a", 0.9033, 0.2246, 0.5179]], "relaxed_in": "r²SCAN", "starting_structure": "a calculated one from the Materials Project", "slab": {"atoms": 120, "thickness_A": 17.4, "surface_cell": {"a": 9.8, "b": 9.9, "gamma": 109.9}}}, "values": {"surface_energy_J_per_m2": 1.31, "ionisation_energy_eV": 5.83, "electron_affinity_eV": 4.32, "ionisation_energy_hse06_eV": 6.82, "electron_affinity_hse06_eV": 4.02, "gap_at_face_eV": 1.17, "filled_surface_states_above_valence_top_eV": 0.34, "tensile_surface_stress_averaged_over_directions_N_per_m": 0.1, "outer_atoms_move_out_from_slab_middle_A": {"O": -0.39}, "moment_within_spheres_of_topmost_atoms_μB": {"Ru": 1.37}, "their_moment_within_spheres_in_the_crystal_μB": {"Ru": 1.6}}, "ground_state": {"method": "r²SCAN", "program": "dft", "energy_above_hull_meV_per_atom": 17, "magnetic_order": "antiferromagnetic"}, "notes_on_the_results": {"notes": ["Another cut of this face gives 1.32 J/m².", "The remaining notes are on the crystal's structure and ground state.", "In rougher runs, whose k-points may differ, another magnetic order lies only 0.8 meV per Ru above the one that is given, and has a gap in r²SCAN that is about 0.3 eV narrower.", "Without a U, the gap in r²SCAN of a compound with moments on an open d shell can be several times too narrow.", "The ground state leaves out spin–orbit coupling, which is strong on Ru, and can change or remove the moments, and with them the order and any gap."]}, "run_times": {"this_property": ["The learned potential PET-OMat, first guess at the structure, which DFT may not use (40 atoms): 12 s on 4 vCPUs (Intel Xeon).", "The learned potential PET-OMat, screening and relaxations of candidate slabs, 8 runs: from 11 s (at most 96 atoms) to 9.5 min (at most 200 atoms, 9 faces) on 16 vCPUs, summing to 28 min.", "r²SCAN single point, 20 runs (spin-polarised): from 25 s (40 atoms, 3×3×3 k-mesh) to 17 min (200 atoms, 6 k-points, cell with vacuum) on 16 vCPUs, summing to 79 min.", "r²SCAN single point, 2 runs (200 atoms, 30 k-points, spin-polarised, cell with vacuum): 12 to 23 min each on 32 vCPUs.", "r²SCAN relaxation in a fixed cell (80 atoms, 4 k-points, spin-polarised, cell with vacuum, 7 steps): 78 s on 16 vCPUs (AMD EPYC).", "r²SCAN single point (80 atoms, 9 k-points, spin-polarised, cell with vacuum): 2.4 min on 16 vCPUs (Intel Xeon).", "r²SCAN single point, 2 runs (40 atoms, 45 k-points, spin-polarised): 98 s to 2.2 min each on 4 vCPUs (Intel Xeon 6975P-C).", "r²SCAN relaxation in a fixed cell, 5 runs (spin-polarised, cell with vacuum): from 1.9 min (80 atoms, 4 k-points, 7 steps) to 14 min (200 atoms, 6 k-points, 7 steps) on 16 vCPUs (AMD EPYC), summing to 27 min.", "r²SCAN single point with band energies, 4 runs (spin-polarised): from 13 s (40 atoms, 16 k-points, bands at 1 k-point) to 20 min (200 atoms, 9 k-points, bands at 14 k-points, cell with vacuum) on 16 vCPUs (AMD EPYC), summing to 31 min.", "HSE06 single point with band energies (40 atoms, 16 k-points, bands at 4 k-points, spin-polarised): 77 s on 32 vCPUs (AMD EPYC).", "HSE06 single point, 3 runs (4 k-points, spin-polarised, cell with vacuum): from 5.1 min (80 atoms) to 13 min (120 atoms) on 16 vCPUs (AMD EPYC), summing to 24 min.", "Together these used 70 vCPU-hours.", "These runs were for 9 cuts of its faces together."]}}